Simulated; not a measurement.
{"formula": "CsNa2TcO4", "space_group": "I-42m", "property": "magnetic ordering temperature, exchange couplings and magnons", "method": {"name": "r²SCAN fit to collinear orders' energies, with a classical Monte Carlo", "program": "The DFT code and UppASD 6.0.2", "known_error": "On insulators in our tests, it came within a quarter of the measured ordering temperature for 8 of 17, and was mostly too high."}, "notes": ["These values belong to the calculated collinear order, which may well not be the real one, and another order would have others.", "The couplings are from the energies of collinear orders, with the relaxed crystal held. 14 runs were made, in cells of up to 32 atoms. The k-meshes have 16 to 36 points.", "The Curie–Weiss temperature is much rougher than an ordering temperature, and can have the wrong sign where couplings compete.", "A coupling's neighbours are the number of such pairs that an atom of its first site has, on average.", "With the same couplings, quantum spins S would have mean-field and Curie–Weiss temperatures (S + 1)/S times as large as these classical ones.", "The remaining notes are on the crystal's structure and ground state.", "r²SCAN can choose the wrong magnetic order, or give one to a crystal that really has none."], "caution": "Some of these results are doubtful; see the notes after them.", "values": {"neel_temperature_K": null, "mean_field_temperature_K": null, "curie_weiss_temperature_K": -15, "model_keeps_the_order": null, "magnon_bandwidth_meV": null, "mean_spins_with_what_they_induce_μB": {"Tc": 2.0}, "chief_couplings": [{"pair": "Tc–Tc", "distance_Å": 5.78, "neighbours": 8, "spins": "opposed", "J_meV": -0.31}, {"pair": "Tc–Tc", "distance_Å": 5.99, "neighbours": 4, "spins": "parallel", "J_meV": -0.28}, {"pair": "Tc–Tc", "distance_Å": 7.87, "neighbours": 2, "spins": "parallel", "J_meV": -0.06}, {"pair": "Tc–Tc", "distance_Å": 8.47, "neighbours": 4, "spins": "parallel", "J_meV": -0.04}]}, "structure": {"cell": {"a": 5.99, "c": 7.866}, "sites": [["Cs", "2a", 0, 0, 0], ["Na", "4d", 0, 0.5, 0.25], ["Tc", "2b", 0, 0, 0.5], ["O", "8i", 0.1752, 0.1752, 0.3628]], "relaxed_in": "r²SCAN", "starting_structure": "a calculated one from the Alexandria database"}, "ground_state": {"method": "r²SCAN", "program": "dft", "energy_above_hull_meV_per_atom": 50, "magnetic_order": "antiferromagnetic"}, "notes_on_the_results": {"notes": ["They are fitted to E = −Σ J e·e over pairs of unit vectors, so a positive J favours parallel spins. There are 4 couplings, out to 8.5 Å, which take in those of longer bonds. The fit misses the energies by 0.01 meV per spin, where those energies span 2.5 meV per spin.", "All of one atom's couplings add up to: Tc +1.12 meV. In such a sum each counts as positive where it favours this order. In the model, parallel spins lie 2.5 meV per spin above this order, with the structure held.", "Cooled in UppASD, the model ends in a spiral or canted state, 0.02 meV per spin below this order. That gain is 3.3% of the cooled state's energy. In that state the Tc–Tc pairs at 5.78 Å that are opposed in this order have a mean cosine of −0.75, and the Tc–Tc pairs at 5.99 Å that are parallel in this order have a mean cosine of +0.50. The gain is under twice what the fit misses its own energies by, so it doesn't show which state is really lower.", "In a classical Monte Carlo (UppASD) the cooled state orders at 1.6 K, against 4.5 K in mean field. Since that state isn't the collinear order that was calculated, neither of its temperatures is given as a value.", "The remaining notes are on the crystal's structure and ground state.", "Without a U, the gap in r²SCAN of a compound with moments on an open d shell can be several times too narrow."]}, "run_times": {"this_property": ["r²SCAN single point, 14 runs (spin-polarised): from 8 s (16 atoms, 36 k-points) to 72 s (32 atoms, 16 k-points) on 4 vCPUs, summing to 6.8 min.", "UppASD, classical Heisenberg Monte Carlo temperature scan with the model's ground state (2 spins and 18 couplings per cell, supercells of some thousands of spins): 26 s on 16 vCPUs (Intel Xeon).", "Together these used 34 vCPU-minutes."]}}